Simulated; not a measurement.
{"formula": "Tl2TiS4", "space_group": "Pbca", "property": "spin–orbit splittings at the band edges", "method": {"name": "r²SCAN with spin–orbit coupling", "program": "dft", "known_error": "In our tests on 11 semiconductors with no atom heavier than tellurium, r²SCAN's split-off energies were typically 5% under the measured ones (in Carrier and Wei, arXiv:cond-mat/0403409), while its gaps are usually too narrow, and its spin splittings have had only one test against measurement (Sakano et al., arXiv:1205.3005)."}, "notes": ["The bands, and so the gap, were made self-consistent with spin–orbit coupling, with no atom moved.", "The crystal has an inversion, which with time reversal keeps every level twofold, so no band's spins are split.", "Coordinates of k are in the reciprocal axes of the conventional cell.", "The remaining notes are on the crystal's structure and ground state.", "The gap in r²SCAN+rVV10 is typically 20 to 30% too narrow, by our tests."], "structure": {"cell": {"a": 6.404, "b": 21.971, "c": 9.49}, "sites": [["Tl", "8c", 0.0649, 0.196, 0.07], ["Tl", "8c", 0.1746, 0.5401, 0.3547], ["Ti", "8c", 0.0274, 0.1294, 0.677], ["S", "8c", 0.0554, 0.1622, 0.427], ["S", "8c", 0.1161, 0.5833, 0.0342], ["S", "8c", 0.1586, 0.5638, 0.6734], ["S", "8c", 0.2366, 0.7026, 0.7765]], "relaxed_in": "r²SCAN+rVV10", "starting_structure": "a calculated one from the Materials Project"}, "values": {"r²SCAN_gap_without_the_coupling_eV": 1.43, "r²SCAN_gap_with_the_coupling_eV": 1.4, "valence_top_at": "near k = (0, 0.33, 0.42)", "conduction_bottom_at": "near k = (0, 0.25, 0)", "valence_spin_splitting_meV": 0, "valence_spin_splitting_coefficient_α_eV_Å": 0, "conduction_spin_splitting_meV": 0, "conduction_spin_splitting_coefficient_α_eV_Å": 0}, "ground_state": {"method": "r²SCAN+rVV10", "program": "dft", "energy_above_hull_meV_per_atom": 0, "magnetic_order": "none"}, "notes_on_the_results": {"notes": ["Without the coupling, neither edge is a threefold level that lies clear of the other bands, so no split-off energy is given."]}, "run_times": {"this_property": ["r²SCAN single point (56 atoms, 8 k-points): 37 s on 4 vCPUs (Intel Xeon).", "r²SCAN single point (56 atoms, 32 k-points): 36 s on 16 vCPUs (Intel Xeon).", "r²SCAN single point with band energies, 3 runs (56 atoms, 8 k-points): from 41 s (bands at 28 k-points) to 54 s (bands at 34 k-points) on 16 vCPUs (Intel Xeon), summing to 2.5 min.", "r²SCAN+SOC single point with band energies (56 atoms, 8 k-points, with a search for the band edges over many further k-points): 82 s on 16 vCPUs (Intel Xeon).", "Together these used 73 vCPU-minutes."]}}